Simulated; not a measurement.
{"formula": "SrCN2", "space_group": "R-3m", "property": "point defect", "of": {"defect": "Ba on Sr's site"}, "method": {"name": "DD-RSH-CAM supercell at one k-point, with the atoms held where r²SCAN left them after a search in PBEsol, and corrected for its size", "program": "VASP 6.6.1, with our DFT code for the band gap and the permittivities, and pydefect 0.10.1 for the correction", "known_error": "This sort of defect wasn't checked systematically, but donors' levels deeper than 0.1 eV were 0.4 eV from measured ones on average, and anion vacancies' 0.2 eV."}, "notes": ["Charges from +2 to −2 were calculated, in a supercell of 48 atoms whose images lie 9.7 Å apart. There, at one mean-value k-point, away from Γ, VASP relaxed twelve defect structures with PBEsol, and then, with r²SCAN, the best at each charge that the defect held. A relaxation stops, often at its first step in the second functional, once it is predicted to gain under 4 meV more in the first or 8 meV in the second, and that gain is counted. One that runs out of steps may have up to 50 meV left. The size correction (after Kumagai and Oba) uses a static permittivity of 6.2 to 9.5 by axis.", "An electron that might trap itself beside it wasn't sought. Only the nearest neighbours are listed, so longer bonds may be left out.", "The remaining notes are on the crystal's structure and ground state.", "The gap in r²SCAN is typically 20 to 30% too narrow, by our tests."], "caution": "Some of these results are doubtful; see the notes after them.", "structure": {"cell": {"a": 3.973, "c": 15.095}, "sites": [["Sr", "3a", 0, 0, 0], ["C", "3b", 0, 0, 0.5], ["N", "6c", 0, 0, 0.4185]], "relaxed_in": "r²SCAN", "starting_structure": "a measured one from the Crystallography Open Database"}, "values": {"host_band_gap_eV": 5.98, "stable_charges": null, "transition_levels": [{"charges": "+1/0", "above_valence_band_eV": null, "below_conduction_band_eV": null}]}, "ground_state": {"method": "r²SCAN", "program": "our DFT code", "energy_above_hull_meV_per_atom": 0, "magnetic_order": "none"}, "notes_on_the_results": {"notes": ["VASP then ran DD-RSH-CAM on two of the defect's structures and on the perfect cell, with the atoms held. Those are the states that were stable in r²SCAN or might become so, and the hybrid hasn't tested any other charge. The valence-band top is the perfect cell's highest level, moved by r²SCAN's step from its k-point to the true top, and the gap of 6.0 eV is DD-RSH-CAM's by our DFT code. DD-RSH-CAM's share of exact exchange falls from 100% at short range to 33% at long range, which is the inverse of the crystal's electronic permittivity, and is half way between at 0.4 Å.", "The study in r²SCAN has these doubts. A hole traps itself beside it by 0.33 eV, and in the perfect crystal by 0.33 eV, so the defect hardly binds it, and the energy and levels at a charge of +1 aren't counted. The hybrid ran only on its structures, so a level beside a charge of +1 isn't settled here either.", "As the Fermi level rises through the gap, the defect's charge seems to go from +1 to 0. (+1/0) isn't settled, and came out 0.59 eV above the valence-band top and 5.39 eV below the conduction-band bottom. No negative state was found to be stable in the gap.", "Counting from the valence-band top, the study from r²SCAN's energies, in HSE06's gap of 4.4 eV, has (+1/0) at 0.33 eV. That puts (+1/0) 4.06 eV below HSE06's conduction-band bottom. That study's energy at a charge of +1 isn't plain r²SCAN's, whose self-interaction tends to spread a carrier. The trapped hole's energy is taken from its orbital, as calculated in the same structure without that carrier. Not all of that study's levels are settled.", "At a charge of 0, it has 6 N at 2.78 Å, where Sr had 6 N at 2.63 Å. At a charge of +1, with one unpaired electron and 78% of the atoms' spin on two N, it has 6 N at 2.71 to 2.93 Å, where Sr had 6 N at 2.63 Å.", "With self-interaction taken out, the study in r²SCAN traps a hole 0.33 eV from the valence-band top, at a charge of +1. Methods can differ by half an eV or more on such a carrier, even on one structure.", "Another form of this crystal is 1 meV per atom lower, so this one may be unstable to a distortion that this supercell can't hold."]}, "run_times": {"this_property": ["Our DFT code, r²SCAN DFPT permittivity and Born charges with their ground state (4 atoms, 196 k-points, further k-points of its own for the field's response): 9 s on 4 vCPUs (AMD EPYC).", "Our DFT code, RPA@r²SCAN dielectric matrix at one q-point with its ground state (4 atoms, 2×2×2 k-mesh, 617 empty bands, 150 eV screening cutoff): 5 s on 4 vCPUs (AMD EPYC).", "Our DFT code, DD-RSH-CAM single point (4 atoms, 108 k-points): 7 s on 16 vCPUs (AMD EPYC).", "Our DFT code, DD-RSH-CAM's screened stand-in single point with band energies (4 atoms, 108 k-points, bands at 2 k-points): 13 s on 16 vCPUs (AMD EPYC).", "Our DFT code, r²SCAN single point (4 atoms, 196 k-points): 4 s on 4 vCPUs (AMD EPYC).", "Our DFT code, HSE06 single point with band energies (4 atoms, 108 k-points, bands at 2 k-points): 7 s on 16 vCPUs (AMD EPYC).", "Our DFT code, r²SCAN single point with band energies (4 atoms, 320 k-points, bands at 4 k-points): 6 s on 4 vCPUs (AMD EPYC).", "Our DFT code, r²SCAN DFPT Γ-point phonons, permittivity and Born charges with their ground state (4 atoms, 196 k-points, further k-points of its own for the field's response): 16 s on 4 vCPUs (AMD EPYC).", "pydefect, finite-size charge corrections, 14 runs: 2 to 5 s each on 4 vCPUs (AMD EPYC), summing to 46 s.", "Its runs, timed or not, include those on the perfect crystal, and the semilocal search for the defect's structures."]}}